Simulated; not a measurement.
{"formula": "Sc2WO6", "space_group": "P4_2/mnm", "property": "Seebeck coefficient against doping and temperature", "of": {"carriers": "holes"}, "method": {"name": "Boltzmann equation at a constant relaxation time, on HSE06's bands with spin–orbit coupling, as our own script fitted them to its levels and r²SCAN's", "program": "The DFT code and BoltzTraP2 26.3.1", "known_error": "In our only tests with gaps over 1 eV in r²SCAN, on three oxides and TiCoSb, whose gaps reach 2.2 eV, it fell short of all 14 measured coefficients, typically by a third. Our checks add no k-points between the lines that a note describes, so a value can occasionally be off by several times what they show, above all where many bands cross near an edge, as in a supercell."}, "notes": ["Each mass is that of one parabolic band with as many holes and the same conductivity or Seebeck coefficient.", "The values without an axis are for grains of all orientations side by side.", "While one sign of carrier conducts, the coefficient depends on how the relaxation time changes with energy, and not on its length. The second set of values has scattering in proportion to the density of states, which in doped crystals missed measurements by more, nearly always falling short, and sometimes had the wrong sign.", "The highest power factor is sought among the dopings of 10¹⁷ to 10²¹ per cm³ that give the coefficient the carriers' own sign, and leave the Fermi level within 0.5 eV of the gap.", "Doping only moves the Fermi level in the static crystal's bands, which is crude at 10²¹ per cm³. Phonon drag and polarons are left out, and whether the crystal can be so doped or so heated isn't calculated.", "The remaining notes are on the crystal's structure and ground state.", "The gap in r²SCAN is typically 20 to 30% too narrow, by our tests.", "With spin–orbit coupling a gap in r²SCAN is usually too narrow, so it needn't be nearer the real one than the gap without."], "values": {"net_doping_per_cm3": [1e+18, 1e+19, 1e+20, 1e+21], "seebeck_coefficient_microvolt_per_K": {"300 K": [585, 388, 198, 59], "600 K": [674, 476, 280, 108], "900 K": [724, 526, 329, 146]}, "seebeck_coefficient_with_scattering_by_density_of_states_microvolt_per_K": {"300 K": [542, 345, 160, 35], "600 K": [627, 429, 235, 68], "900 K": [673, 475, 278, 96]}, "seebeck_coefficient_by_axis_microvolt_per_K": {"a": {"300 K": [585, 387, 197, 59], "600 K": [673, 475, 280, 109], "900 K": [725, 527, 330, 149]}, "c": {"300 K": [null, null, 200, null], "600 K": [675, 477, 282, 107], "900 K": [721, 523, 326, 138]}}, "conductivity_over_relaxation_time_1e18_per_ohm_m_s": {"300 K": [0.014, 0.14, 1.4, 13], "600 K": [0.013, 0.13, 1.3, 13], "900 K": [0.013, 0.13, 1.3, 12]}, "conductivity_over_relaxation_time_by_axis_1e18_per_ohm_m_s": {"a": {"300 K": [0.015, 0.15, 1.5, 14], "600 K": [0.014, 0.14, 1.4, 13], "900 K": [0.013, 0.13, 1.3, 12]}, "c": {"300 K": [null, null, 1.2, 12], "600 K": [0.012, 0.12, 1.2, 12], "900 K": [0.011, 0.11, 1.1, 11]}}, "fermi_level_below_the_valence_band_top_eV": {"300 K": [-0.11, -0.05, 0.02, 0.17], "600 K": [-0.28, -0.16, -0.03, 0.16], "900 K": [-0.46, -0.29, -0.1, 0.13]}, "conductivity_mass_in_electron_masses": {"300 K": [2.0, 2.0, 2.0, 2.1], "600 K": [2.1, 2.1, 2.1, 2.2], "900 K": [2.2, 2.2, 2.2, 2.4]}, "seebeck_mass_in_electron_masses": {"300 K": [2.0, 2.0, 2.0, 2.0], "600 K": [2.0, 2.0, 2.0, 2.0], "900 K": [2.0, 2.0, 2.0, 2.0]}, "highest_power_factor_over_relaxation_time_1e10_W_per_m_K2_s": {"300 K": 6.0, "600 K": 16, "900 K": 25}, "doping_at_that_power_factor_per_cm3": {"300 K": 3e+20, "600 K": 6e+20, "900 K": 9e+20}, "seebeck_coefficient_at_that_power_factor_microvolt_per_K": {"300 K": 130, "600 K": 143, "900 K": 157}, "gap_of_these_bands_eV": 3.86}, "structure": {"cell": {"a": 4.755, "c": 9.333}, "sites": [["Sc", "4e", 0, 0, 0.3336], ["W", "2a", 0, 0, 0], ["O", "4f", 0.2875, 0.2875, 0], ["O", "8j", 0.3102, 0.3102, 0.347]], "relaxed_in": "r²SCAN", "starting_structure": "a calculated one from the Alexandria database"}, "ground_state": {"method": "r²SCAN", "program": "dft", "energy_above_hull_meV_per_atom": 9, "magnetic_order": "none"}, "notes_on_the_results": {"notes": ["The bands are r²SCAN's, corrected by a fit to HSE06's own levels at 36 k-points. Near the edges the fit misses a point that is left out of it by about 2 meV, on average.", "The bands have a gap of 3.86 eV, against a gap of 2.81 eV in r²SCAN with spin–orbit coupling.", "Within 0.3 eV of their top, the valence bands have maxima at Γ (one valley).", "The sums count the calculated bands' states within 1.2 eV of the band edges, with BoltzTraP2's limit on the Fermi function's argument (fd._FD_XMAX) set to 60. For the second set, our script finds the mean squared velocity at each energy in bins of 0.005 meV, on up to eight randomly shifted k-meshes.", "BoltzTraP2 interpolated the bands from 214 k-points that symmetry leaves distinct, and misses further points near the edges by about 1 meV. The crystal's lattice planes lie up to 9.3 Å apart, so each k-point near a band edge was put on a line of 12 across the zone, at right angles to those planes. As a check, the sums were repeated with lines of half as many, and with a Fourier series that is smoother from one line to the next, each time with other random shifts. That changes the given tables of Seebeck coefficients and conductivities by 5% or less, with a coefficient's size taken as at least 86 μV/K and at most 500. Any that it changes by over 5%, or doesn't give, is null, as is an axis's coefficient wherever its conductivity is. So is any mass or power factor that rests on one, or itself changes by over 10%, or whose best doping isn't settled.", "The remaining notes are on the crystal's structure and ground state.", "The crystal lies 9 meV per atom above another structure of this formula, one built by analogy with a form of Sc₂TeO₆, in space group P321."]}, "run_times": {"this_property": ["r²SCAN+SOC single point with band energies, 6 runs (18 atoms, 75 k-points): from 10 s (bands at 6 k-points) to 34 s (bands at 77 k-points) on 16 vCPUs, summing to 2.1 min.", "Gaussian-process model of a hybrid's correction to the bands, 3 runs: 1 to 2 s each on 4 vCPUs (AMD EPYC), summing to 4 s.", "HSE06+SOC single point with band energies, 2 runs (18 atoms, 18 k-points, light settings): 1.8 min (bands at 12 k-points) and 2.6 min (bands at 18 k-points) on 16 vCPUs (AMD EPYC).", "BoltzTraP2, band interpolation and Boltzmann transport, 3 runs (18 atoms, 13 bands): from 24 s to 27 s (both of those: 214 irreducible k-points) on 4 vCPUs (AMD EPYC), summing to 77 s.", "BoltzTraP2, band interpolation and search for valleys (18 atoms, 13 bands, 65 irreducible k-points): 3 s on 4 vCPUs (AMD EPYC).", "Together these used 1.8 vCPU-hours."]}}